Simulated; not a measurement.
{"formula": "NaTlCrO4", "space_group": "P2_1/m", "property": "orbital make-up of the electronic states", "method": {"name": "r²SCAN, with Löwdin's projections of the states", "program": "our DFT code", "known_error": "In our tests on 61 crystals, our DFT code and VASP agreed within 0.05 eV on a centre and 1 point on a share nine times in ten, but another choice of orbitals often changes a share by 10 to 60% of itself, and typically moves a centre by 0.1 eV, or by 0.3 for an early metal's d and 0.7 for a metal's p."}, "notes": ["Our DFT code projects the states on free atoms' orbitals, made orthogonal by Löwdin's method, and our own script averages over energy, so counts and shares are approximate.", "A shell's centre is the mean energy of the middle 80% of its filled states, over all its element's atoms, and its marks are the means around their 10% and 90% points. Its count includes its share of the bonds, so a formally empty shell has one too.", "What a shell has below the lowest energy that is counted, as in the 2s bands of N, O and F, is left out, so its count can be short.", "Energies are from the valence-band top, and states are counted down to −12 eV, or −17 for Tl 6s. A shell may have gaps between its marks, so its centre is a mean and needn't be a level. Weight in a distant band can pull a mark far out, and the centre too.", "The shares of the highest filled and the lowest empty state are means over any states that are degenerate with them. Those within 0.3 eV can differ, since a flatter band nearby can outweigh that state.", "The rest of the states lies in shells that aren't named, such as most elements' outer s, or in no orbital, as between the atoms. Most metals' empty p shells aren't projected on, so their neighbours' counts and shares take in part of that weight.", "These states are calculated without spin–orbit coupling, which would split Tl 6p.", "The remaining notes are on the crystal's structure and ground state.", "In a chromate or an alkali metal's vanadate, the gap in r²SCAN can be too wide, as four were by 15 to 23% in our tests."], "values": {"filled_shells": {"Tl 6s": {"electrons_per_atom": 1.8, "centre_eV": -2.2, "lower_mark_eV": -4.7, "upper_mark_eV": -0.3}, "Tl 6p": {"electrons_per_atom": 0.5, "centre_eV": -2.63, "lower_mark_eV": -4.2, "upper_mark_eV": -0.7}, "Cr 3d": {"electrons_per_atom": 3.9, "centre_eV": -3.62, "lower_mark_eV": -4.3, "upper_mark_eV": -2.6}, "O 2p": {"electrons_per_atom": 4.7, "centre_eV": -1.99, "lower_mark_eV": -3.9, "upper_mark_eV": -0.5}}, "shares_within_0.3_eV_of_the_valence_band_top_percent": {"O 2p": 64, "Tl 6s": 29, "Cr 3d": 3, "Tl 6p": 1, "the rest": 3}, "shares_within_0.3_eV_of_the_conduction_band_bottom_percent": {"Cr 3d": 53, "O 2p": 34, "Tl 6p": 6, "the rest": 6}, "shares_of_the_highest_filled_state_percent": {"O 2p": 61, "Tl 6s": 34, "Tl 6p": 1, "the rest": 4}, "shares_of_the_lowest_empty_state_percent": {"Cr 3d": 54, "O 2p": 31, "Tl 6p": 5, "the rest": 10}}, "structure": {"cell": {"a": 5.9, "b": 5.778, "c": 7.219, "beta": 106.18}, "sites": [["Na", "2e", 0.2104, 0.25, 0.0603], ["Tl", "2e", 0.2829, 0.25, 0.5822], ["Cr", "2e", 0.7445, 0.25, 0.1557], ["O", "2e", 0.5802, 0.25, 0.3063], ["O", "2e", 0.5739, 0.25, 0.9345], ["O", "4f", 0.0829, 0.5204, 0.8066]], "relaxed_in": "r²SCAN", "starting_structure": "a calculated one from the Alexandria database"}, "ground_state": {"method": "r²SCAN", "program": "our DFT code", "energy_above_hull_meV_per_atom": 28, "magnetic_order": "none"}, "run_times": {"this_property": ["Our DFT code, r²SCAN single point with density of states (14 atoms, 100 k-points, 800-point k-mesh for the density of states): 21 s on 16 vCPUs (AMD EPYC)."]}}